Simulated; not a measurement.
{"formula": "Y2GeSe4", "space_group": "Fd-3m", "property": "effective masses", "method": {"name": "r²SCAN+rVV10 without spin–orbit coupling or phonons, as the bare bands' conductivity masses, averaged over each edge's carriers at 300 K", "program": "The DFT code and BoltzTraP2 26.3.1", "known_error": "In our tests against HSE06 with spin–orbit coupling, r²SCAN's mean masses were 8% off for the electrons of 12 semiconductors and 13% off for the holes of nine, which were mostly too light."}, "notes": ["The distance to the next band is the least at one k-point, among the states within 0.1 eV of the edge.", "Coordinates of k are in the reciprocal axes of the conventional cell.", "The remaining notes are on the crystal's structure and ground state.", "The gap in r²SCAN+rVV10 is typically 20 to 30% too narrow, by our tests."], "values": {"electron_mass_mₑ": 0.58, "electron_density_of_states_mass_mₑ": 3.1, "effective_density_of_conduction_states_at_300_K_per_cm3": 1.4e+20, "conduction_bottom_at": "near k = (0.74, 0.72, 0)", "distance_to_the_next_conduction_band_eV": 0.0, "hole_mass_mₑ": 0.53, "hole_density_of_states_mass_mₑ": 4.2, "effective_density_of_valence_states_at_300_K_per_cm3": 2.1e+20, "valence_top_at": "near k = (0.99, 0.5, 0)", "distance_to_the_next_valence_band_eV": 0.0}, "structure": {"origin_choice": 2, "cell": {"a": 11.721}, "sites": [["Y", "16c", 0, 0, 0], ["Ge", "8b", 0.375, 0.375, 0.375], ["Se", "32e", 0.2434, 0.2434, 0.2434]], "relaxed_in": "r²SCAN+rVV10", "starting_structure": "a calculated one from the Open Quantum Materials Database"}, "ground_state": {"method": "r²SCAN+rVV10", "program": "dft", "energy_above_hull_meV_per_atom": 92, "magnetic_order": "none"}, "run_times": {"this_property": ["r²SCAN+rVV10 single point with band energies, 2 runs (14 atoms, 3×3×3 k-mesh): 9 s (bands at 2 k-points) and 12 s (bands at 10 k-points) on 4 vCPUs (AMD EPYC).", "r²SCAN+rVV10 single point with band energies, 5 runs (14 atoms, 3×3×3 k-mesh): from 12 s (bands at 61 k-points) to 44 s (bands at 320 k-points) on 16 vCPUs (AMD EPYC), summing to 2.1 min.", "BoltzTraP2, band interpolation and Boltzmann transport (14 atoms, 7 bands, 499 irreducible k-points): 7 s on 4 vCPUs (Intel Xeon).", "Together these used 35 vCPU-minutes."]}}